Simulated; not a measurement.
{"material": "amorphous SiO₂/largely crystalline HfO₂ with an oxide layer of 50% Pa and 50% Ta, at 3.6×10¹⁴ cations/cm²", "family": "thinner and thicker dipole layers between amorphous silica and largely crystalline hafnia", "design": {"dopant": "Ta", "codopant": "Pa", "share": 50, "cations": 4}, "added_cations_1e14_per_cm2": {"Pa": 1.81, "Ta": 1.81}, "method": "Learned potentials made this structure. NEP89 quenched the two films, and PET-MAD relaxed them, and then, with every mass set to 25 u, melted the middle of the stack at 5000 K, held it at 3200 K for 4.5 ps, cooled it to 1400 K in 9 ps and then to 100 K, and relaxed it. r²SCAN at 500 eV (PAW, Γ point, dipole correction) then relaxed it for up to 12 steps, towards 0.12 eV/Å. Atoms tagged 0 stayed where the potentials put them, and those tagged 2 moved as one body. The undoped stacks' and crystalline oxides' values were calculated beforehand in the DFT code, with the same PAW files. A threshold shift is the vacuum step of a blank, which is the same stack with a layer of HfO₂, less this stack's. The blank's layer has as many cations as this one. What HSE06 adds to the blank is taken from a blank with eight. No cell was tested for whether bonds still join the silica to the hafnia.", "check_against_measurements": "At this dose the method failed its check. With La, Al and Y, mean shifts from the blank were 0.165 V off, where predicting no shift gives 0.166, though the three came out in the measured order. From the stack with no layer, which wasn't the check's zero, they were 0.05 V off. The measured values were interpolated or scaled from other doses, and the other elements and quantities are unchecked at this one. No measured shift was compared for Pa. Measured with Ta alone, in other stacks: about +0.1 V from a cap of unknown dose (Sato et al., VLSI Symposium 2008).", "limits": "There is no silicon channel, gate metal or fixed charge, and the layer was put at the interface by hand. The potentials have no explicit long-range electrostatics. PET-MAD's energies favour large dipoles more than r²SCAN's do, so it probably exaggerates differences between layers. The slab's free faces can set its gap. The melt's height is fixed by an assumed volume for each oxide, which the added thickness mostly repeats.", "note": "This is one small glass. Its step scatters from glass to glass by 0.6 to 1.2 V, depending on the layer, so only the mean of many is a prediction. A state's shares are as the DFT code divides it among the atoms, and another division would give other shares.", "zero_of_the_shifts": "The blank only adds HfO₂ to HfO₂, which should shift nothing, yet its vacuum step lies 0.21 ± 0.05 V from that of the stack with no layer, for an unknown cause. So the zero of these shifts is unsure by about that much, and those from the blank were mostly more negative than the measured ones.", "threshold_shift_of_all_cells_V": {"mean": -0.216, "standard_error": 0.064, "cells": 125, "mean_from_the_stack_with_no_layer": -0.003}, "r2SCAN": {"vacuum_step_hafnia_less_silica_eV": -0.101, "slab_gap_eV": 3.238, "highest_filled_state_shares": {"O": 0.95, "Si": 0.0, "Hf": 0.05, "Ta": 0.0, "Pa": 0.0}, "lowest_empty_state_shares": {"O": 0.12, "Si": 0.0, "Hf": 0.01, "Ta": 0.0, "Pa": 0.86}, "threshold_shift_V": -0.577, "largest_force_left_eV_per_angstrom": 0.069, "dopants": {"Pa": {"effective_coordination_number": 5.0, "oxygen_bond_angstrom": 2.153, "share_of_its_oxygens_on_Si": 0.4, "share_of_its_oxygens_on_Hf": 0.4}, "Ta": {"effective_coordination_number": 5.18, "oxygen_bond_angstrom": 1.948, "share_of_its_oxygens_on_Si": 0.36, "share_of_its_oxygens_on_Hf": 0.64}}, "Si_O_Si_bridges": 43, "oxygens_on_one_Si": 9, "O_O_bonds": 0}, "structure_from_the_learned_potentials": {"cell_angstrom": [10.5, 10.5, 28.0], "elements": "O Si O Si O O O O O O Si O Si O O O O Si O Si O O O Si O O Si O O O O Si Si Si O O Si O Si O O O O O O O Si Si Si O Si O Si Si O Si O O O O Si O Si Si O O O O O O Si O O Hf O O O O O O O Hf O O Hf O O Hf Hf Hf Hf O O O O O Hf O O O O O Hf O Hf Hf Hf O Hf O Hf Hf O O O Hf O Hf Hf O O O O Hf O O O O O O Hf O O Hf O O Hf O O Hf Hf O O O Ta O O O Pa O O O O Ta Pa O O O", "tags": "10001100010110110101101110011001111100011100111000100111100001000000010011211212221112221112221121211221212112211211211221221222211222112112221111111111111111", "positions_angstrom": [[1.113, 3.684, 9.624], [8.499, 0.38, 6.374], [6.005, 5.307, 7.966], [9.253, 5.872, 6.909], [5.907, 2.082, 11.914], [6.908, 3.443, 9.819], [2.183, 1.842, 8.154], [8.112, 10.235, 7.817], [0.698, 2.908, 6.234], [4.976, 9.392, 10.405], [9.8, 2.844, 7.081], [8.096, 6.369, 10.593], [0.964, 2.122, 9.258], [5.594, 0.103, 7.347], [1.2, 2.549, 18.413], [2.247, 3.164, 14.293], [1.512, 9.627, 7.823], [5.858, 8.041, 10.45], [10.091, 1.973, 8.418], [8.596, 7.521, 9.567], [4.444, 4.273, 9.72], [7.318, 10.379, 5.362], [6.652, 0.835, 9.754], [4.041, 5.578, 10.571], [3.762, 8.064, 12.275], [7.854, 5.862, 6.076], [1.434, 7.113, 6.059], [9.446, 10.236, 12.052], [2.652, 8.54, 9.816], [1.994, 0.681, 5.794], [9.397, 4.352, 7.447], [9.964, 8.714, 11.966], [9.904, 1.259, 11.716], [1.678, 4.251, 11.03], [8.988, 7.645, 12.796], [4.907, 6.827, 9.955], [5.011, 2.874, 6.159], [5.503, 6.865, 5.858], [4.252, 7.87, 5.866], [7.074, 8.495, 9.342], [0.905, 8.589, 12.632], [0.626, 1.256, 10.593], [9.069, 6.907, 8.172], [4.816, 9.271, 5.15], [9.726, 8.361, 10.343], [5.334, 6.725, 14.273], [4.137, 6.718, 13.157], [2.5, 8.381, 8.215], [2.096, 2.129, 6.55], [8.59, 2.023, 6.351], [3.471, 9.193, 11.066], [5.71, 4.23, 5.578], [5.738, 3.947, 8.842], [7.765, 6.706, 12.196], [8.558, 1.993, 11.172], [7.009, 2.108, 10.765], [0.546, 4.348, 12.134], [1.685, 7.072, 7.679], [0.053, 6.23, 5.941], [9.991, 10.393, 6.068], [1.025, 9.971, 6.293], [4.471, 5.498, 12.142], [6.66, 10.376, 8.529], [6.28, 5.552, 6.365], [3.852, 8.416, 7.333], [5.303, 1.534, 5.277], [3.381, 3.003, 6.125], [5.571, 2.79, 7.703], [1.128, 8.597, 5.465], [10.402, 1.956, 13.064], [5.718, 0.02, 5.724], [2.946, 6.941, 5.374], [6.453, 0.452, 17.078], [10.166, 6.82, 15.478], [6.367, 9.321, 21.03], [2.785, 0.115, 17.186], [3.802, 0.743, 14.288], [6.365, 4.075, 21.031], [5.595, 6.045, 16.636], [8.118, 3.748, 22.842], [8.117, 9.0, 22.843], [4.615, 5.189, 21.325], [1.165, 7.949, 18.512], [1.095, 0.082, 19.184], [10.053, 1.503, 18.777], [9.866, 9.323, 21.026], [1.124, 1.306, 22.79], [8.116, 10.438, 21.316], [6.481, 5.101, 14.933], [0.94, 9.564, 17.128], [8.866, 4.225, 16.938], [9.869, 1.348, 20.835], [4.618, 1.306, 22.789], [2.864, 4.076, 21.032], [4.566, 2.49, 18.262], [9.766, 0.232, 17.233], [4.618, 10.436, 21.317], [4.447, 10.438, 19.178], [1.114, 3.746, 22.85], [7.415, 5.477, 13.112], [8.169, 7.965, 19.128], [6.366, 6.599, 20.84], [2.866, 7.852, 22.421], [8.061, 5.454, 18.77], [2.866, 2.6, 22.417], [2.861, 1.475, 18.72], [9.867, 2.602, 22.418], [3.797, 7.906, 17.733], [8.044, 9.489, 17.787], [1.112, 9.0, 22.844], [1.116, 5.187, 21.324], [9.939, 6.892, 18.75], [2.947, 6.621, 14.237], [2.869, 1.353, 20.829], [6.51, 7.755, 11.894], [2.695, 6.456, 18.728], [4.612, 3.746, 22.845], [6.414, 6.656, 18.635], [4.679, 9.739, 17.334], [9.87, 4.072, 21.03], [8.109, 1.31, 22.787], [1.028, 5.485, 19.303], [1.122, 6.559, 22.793], [1.115, 10.439, 21.316], [10.314, 5.709, 17.117], [2.871, 6.602, 20.837], [2.865, 9.327, 21.035], [9.866, 6.598, 20.84], [8.118, 6.558, 22.795], [9.888, 3.271, 15.55], [6.479, 2.219, 17.969], [6.365, 1.349, 20.831], [4.618, 8.996, 22.843], [6.367, 7.85, 22.421], [8.509, 2.783, 18.367], [8.2, 0.261, 19.254], [9.867, 7.855, 22.419], [4.654, 5.725, 19.219], [9.504, 8.24, 16.985], [6.364, 2.601, 22.415], [8.118, 5.188, 21.322], [4.617, 6.556, 22.799], [6.294, 8.428, 17.564], [4.064, 8.828, 15.455], [3.957, 6.902, 15.965], [2.833, 3.226, 11.556], [0.342, 5.448, 14.357], [1.279, 8.071, 15.709], [2.353, 9.599, 14.035], [6.919, 3.577, 16.513], [5.21, 3.69, 14.309], [2.43, 5.669, 10.601], [1.078, 0.025, 15.188], [0.496, 3.577, 13.981], [4.048, 2.425, 13.121], [2.952, 10.453, 11.868], [8.261, 5.781, 15.67], [2.816, 5.731, 16.851]]}, "structure_after_r2SCAN": {"cell_angstrom": [10.5, 10.5, 28.0], "elements": "O Si O Si O O O O O O Si O Si O O O O Si O Si O O O Si O O Si O O O O Si Si Si O O Si O Si O O O O O O O Si Si Si O Si O Si Si O Si O O O O Si O Si Si O O O O O O Si O O Hf O O O O O O O Hf O O Hf O O Hf Hf Hf Hf O O O O O Hf O O O O O Hf O Hf Hf Hf O Hf O Hf Hf O O O Hf O Hf Hf O O O O Hf O O O O O O Hf O O Hf O O Hf O O Hf Hf O O O Ta O O O Pa O O O O Ta Pa O O O", "tags": "10001100010110110101101110011001111100011100111000100111100001000000010011211212221112221112221121211221212112211211211221221222211222112112221111111111111111", "positions_angstrom": [[1.095, 3.749, 9.549], [8.499, 0.38, 6.374], [6.005, 5.307, 7.966], [9.253, 5.872, 6.909], [5.895, 2.229, 11.869], [6.946, 3.485, 9.775], [2.183, 1.842, 8.154], [8.112, 10.235, 7.817], [0.698, 2.908, 6.234], [5.02, 9.427, 10.196], [9.8, 2.844, 7.081], [8.203, 6.439, 10.594], [0.965, 2.169, 9.255], [5.594, 0.103, 7.347], [1.369, 3.116, 18.166], [2.285, 3.55, 14.228], [1.512, 9.627, 7.823], [5.888, 8.066, 10.373], [10.091, 1.973, 8.418], [8.637, 7.59, 9.548], [4.453, 4.284, 9.727], [7.318, 10.379, 5.362], [6.702, 0.873, 9.736], [4.034, 5.623, 10.513], [3.906, 8.182, 12.116], [7.854, 5.862, 6.076], [1.434, 7.113, 6.059], [9.489, 10.394, 12.114], [2.666, 8.519, 9.793], [1.994, 0.681, 5.794], [9.397, 4.352, 7.447], [9.98, 8.871, 11.93], [9.916, 1.428, 11.755], [1.635, 4.38, 10.941], [9.001, 7.809, 12.784], [4.955, 6.833, 9.909], [5.011, 2.874, 6.159], [5.503, 6.865, 5.858], [4.252, 7.87, 5.866], [7.11, 8.501, 9.282], [0.92, 8.712, 12.58], [0.627, 1.362, 10.621], [9.069, 6.907, 8.172], [4.816, 9.271, 5.15], [9.708, 8.518, 10.313], [5.411, 6.924, 14.14], [4.197, 6.884, 13.065], [2.5, 8.381, 8.215], [2.096, 2.129, 6.55], [8.59, 2.023, 6.351], [3.534, 9.274, 10.928], [5.71, 4.23, 5.578], [5.738, 3.947, 8.842], [7.826, 6.808, 12.167], [8.556, 2.083, 11.173], [7.019, 2.165, 10.741], [0.49, 4.61, 12.009], [1.685, 7.072, 7.679], [0.053, 6.23, 5.941], [9.991, 10.393, 6.068], [1.025, 9.971, 6.293], [4.402, 5.574, 12.115], [6.66, 10.376, 8.529], [6.28, 5.552, 6.365], [3.852, 8.416, 7.333], [5.303, 1.534, 5.277], [3.381, 3.003, 6.125], [5.571, 2.79, 7.703], [1.128, 8.597, 5.465], [10.39, 2.247, 13.041], [5.718, 0.02, 5.724], [2.946, 6.941, 5.374], [6.561, 0.97, 16.869], [10.258, 7.277, 15.216], [6.498, 9.931, 20.79], [2.925, 0.648, 16.933], [3.772, 1.068, 14.028], [6.495, 4.684, 20.791], [5.757, 6.51, 16.521], [8.248, 4.358, 22.602], [8.247, 9.609, 22.603], [4.745, 5.798, 21.085], [1.286, 8.526, 18.273], [1.258, 0.66, 18.948], [10.244, 2.073, 18.542], [9.996, 9.932, 20.787], [1.254, 1.916, 22.55], [8.246, 11.047, 21.077], [6.604, 5.368, 14.96], [1.06, 10.095, 16.877], [8.994, 4.75, 16.865], [9.999, 1.957, 20.596], [4.748, 1.916, 22.549], [2.994, 4.685, 20.792], [4.781, 3.003, 18.176], [9.902, 0.762, 17.045], [4.748, 11.046, 21.078], [4.609, 10.968, 18.924], [1.244, 4.356, 22.61], [7.467, 5.57, 13.06], [8.33, 8.595, 18.891], [6.497, 7.208, 20.6], [2.996, 8.462, 22.182], [8.214, 6.05, 18.61], [2.996, 3.209, 22.177], [3.029, 2.038, 18.47], [9.997, 3.211, 22.178], [3.925, 8.427, 17.502], [8.159, 10.039, 17.517], [1.242, 9.609, 22.604], [1.246, 5.796, 21.084], [10.07, 7.472, 18.507], [3.016, 6.991, 14.138], [2.999, 1.962, 20.59], [6.561, 7.839, 11.812], [2.815, 7.03, 18.53], [4.742, 4.356, 22.606], [6.544, 7.22, 18.439], [4.805, 10.265, 17.074], [10.0, 4.681, 20.791], [8.239, 1.919, 22.547], [1.138, 6.076, 19.069], [1.253, 7.168, 22.554], [1.245, 11.048, 21.076], [10.43, 6.252, 16.904], [3.001, 7.212, 20.597], [2.995, 9.936, 20.795], [9.996, 7.208, 20.6], [8.248, 7.168, 22.555], [9.978, 3.674, 15.508], [6.697, 2.547, 18.091], [6.495, 1.958, 20.591], [4.748, 9.606, 22.603], [6.497, 8.46, 22.182], [8.7, 3.369, 18.324], [8.186, 0.916, 18.964], [9.997, 8.464, 22.179], [4.782, 6.313, 19.014], [9.617, 8.775, 16.672], [6.494, 3.211, 22.175], [8.248, 5.798, 21.082], [4.747, 7.165, 22.559], [6.415, 8.948, 17.323], [4.233, 9.227, 15.203], [4.121, 7.325, 15.819], [2.765, 3.364, 11.527], [0.422, 5.798, 14.21], [1.449, 8.499, 15.527], [2.464, 9.798, 13.875], [7.084, 4.019, 16.504], [5.27, 3.986, 14.328], [2.436, 5.759, 10.458], [1.188, 0.379, 14.903], [0.526, 3.909, 13.909], [4.119, 2.836, 13.108], [2.969, 10.515, 11.693], [8.371, 6.234, 15.5], [2.988, 6.178, 16.722]]}, "run_times": ["melt and quench of 2 cells with the learned potential PET-MAD, 64 runs (158 atoms): 1,996 to 6,061 s each on 4 vCPUs (AMD EPYC, Intel Xeon).", "r²SCAN relaxation, 128 runs (158 atoms): 222 to 3,724 s each on 16 vCPUs (AMD EPYC, Intel Xeon).", "HSE06 single point, 4 runs (158 atoms): 370 to 707 s each on 16 vCPUs (AMD EPYC, Intel Xeon)."]}